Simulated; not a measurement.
{"formula": "Ag4SiO4", "space_group": "P4_2/n", "property": "point defect", "of": {"defect": "Al on Si's site"}, "method": {"name": "HSE06 supercell at one k-point, with the atoms held where r²SCAN left them after a search in PBEsol, and corrected for its size", "program": "VASP 6.6.1, with our DFT code for the band gap and the permittivities, and pydefect 0.10.1 for the correction", "known_error": "Only two deep acceptors' levels were checked, which were 0.06 and 0.13 eV deeper than measured."}, "notes": ["Charges from +1 to −1 were calculated, in a supercell of 72 atoms whose images lie 10.5 Å apart. There, at one mean-value k-point, away from Γ, VASP relaxed seven defect structures with PBEsol, and then, with r²SCAN, the best at each charge that the defect held. A relaxation stops, often at its first step in the second functional, once it is predicted to gain under 4 meV more in the first or 8 meV in the second, and that gain is counted. One that runs out of steps may have up to 50 meV left. The size correction (after Kumagai and Oba) uses a static permittivity of 8.6 to 9.1 by axis.", "Only the nearest neighbours are listed, so longer bonds may be left out.", "The remaining notes are on the crystal's structure and ground state.", "r²SCAN puts Cu's and Ag's filled d levels too high, so such a compound's gap is typically 0.8 to 1.5 eV too narrow, and can close."], "caution": "Some of these results are doubtful; see the notes after them.", "values": {"host_band_gap_eV": 1.85, "stable_charges": [0, -1], "transition_levels": [{"charges": "0/-1", "above_valence_band_eV": null, "below_conduction_band_eV": null}]}, "structure": {"origin_choice": 2, "cell": {"a": 7.415, "c": 4.758}, "sites": [["Ag", "8g", 0.0733, 0.6389, 0.208], ["Si", "2a", 0.25, 0.25, 0.25], ["O", "8g", 0.0794, 0.1871, 0.0549]], "relaxed_in": "r²SCAN", "starting_structure": "a measured one from the Crystallography Open Database"}, "ground_state": {"method": "r²SCAN", "program": "our DFT code", "energy_above_hull_meV_per_atom": 0, "magnetic_order": "none"}, "notes_on_the_results": {"notes": ["VASP then ran HSE06 on two of the defect's structures and on the perfect cell, with the atoms held. Those are the states that were stable in r²SCAN or might become so, and the hybrid hasn't tested any other charge. The valence-band top is the perfect cell's highest level, moved by r²SCAN's step from its k-point to the true top, and the gap of 1.8 eV is HSE06's by our DFT code.", "A carrier is widely spread in the hybrid. In so small a cell its exchange with itself and the size correction then make its level too deep, so that isn't settled. In our tests such acceptors came out 0.15 to 0.35 eV deeper than measured.", "As the Fermi level rises through the gap, the defect's charge goes from 0 to −1. (0/−1) isn't settled, and came out 0.30 eV above the valence-band top and 1.55 eV below the conduction-band bottom. No positive state was found to be stable in the gap.", "Counting from the valence-band top, the study from r²SCAN's energies, in the same gap, has (0/−1) shallow, about 0.22 eV from the valence-band top by a hydrogen-like model.", "At a charge of −1, it has 4 O at 1.76 Å, where Si had 4 O at 1.64 Å. At a charge of 0, with one unpaired electron, it has 4 O at 1.76 Å, where Si had 4 O at 1.64 Å.", "At a charge of 0 a carrier has a wide orbital, which in so small a cell gains up to 0.13 eV too much by exchange with itself, so it may be bound that much less."]}, "run_times": {"this_property": ["Our DFT code, r²SCAN single point (18 atoms, 45 k-points): 9 s on 4 vCPUs (AMD EPYC).", "Our DFT code, HSE06 single point with band energies (18 atoms, 54 k-points, bands at 2 k-points): 82 s on 16 vCPUs (AMD EPYC).", "Our DFT code, r²SCAN single point with band energies (18 atoms, 64 k-points, bands at 4 k-points): 10 s on 4 vCPUs (AMD EPYC).", "Our DFT code, r²SCAN DFPT Γ-point phonons, permittivity and Born charges with their ground state (18 atoms, 90 k-points, further k-points of its own for the field's response): 4.6 min on 4 vCPUs (Intel Xeon 6975P-C).", "pydefect, finite-size charge corrections, 8 runs: 2 to 3 s each on 4 vCPUs (AMD EPYC), summing to 19 s.", "Its runs, timed or not, include those on the perfect crystal, and the semilocal search for the defect's structures."]}}